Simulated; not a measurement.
{"formula": "SrRhF6", "space_group": "R-3", "property": "band gap and magnetic moments under pressure", "method": {"name": "r²SCAN, from cells of slightly less and more volume with the shape and atoms relaxed, at 0 K", "program": "dft", "known_error": "In our tests of r²SCAN on nine mostly stiff crystals without moments, the gap's dE/d ln V was on average 1.0 eV from the measured one and its dE/dP 7 meV per GPa, though a soft crystal's error per GPa can be many times that, and those tests say nothing of a magnet's slopes."}, "notes": ["The remaining notes are on the crystal's structure and ground state.", "r²SCAN can choose the wrong magnetic order, or give one to a crystal that really has none."], "caution": "Some of these results are doubtful; see the notes after them.", "structure": {"cell": {"a": 5.316, "c": 15.145}, "sites": [["Sr", "3a", 0, 0, 0], ["Rh", "3b", 0, 0, 0.5], ["F", "18f", 0.0284, 0.3039, 0.4254]], "relaxed_in": "r²SCAN", "starting_structure": "a calculated one from the Alexandria database"}, "values": {"gap_slope_with_pressure_meV_per_GPa": -38.2, "gap_slope_with_log_volume_eV": 0.56, "least_direct_gap_slope_with_log_volume_eV": 0.24, "log_moment_slope_with_log_volume": 0.03, "hydrostatic_bulk_modulus_GPa": 14.7}, "ground_state": {"method": "r²SCAN", "program": "dft", "energy_above_hull_meV_per_atom": 36, "band_gap_eV": 0.37, "magnetic_order": "ferromagnetic", "kind_of_order_is_decided_in_this_method": false}, "notes_on_the_results": {"notes": ["With 1% less and more volume (steps of 0.01 in ln V), and the shape and atoms relaxed, in the same magnetic order, the pressure changes by +0.16 and −0.13 GPa, which is a bulk modulus of 14.7 GPa. Each 1% of volume changes a by 0.45% and c by 0.10%.", "The r²SCAN gap changes by −6 meV when squeezed and by +5 meV when stretched, so dE/d ln V is 0.56 eV and dE/dP is −38.2 meV per GPa.", "The least direct gap changes by −2 meV when squeezed and by +2 meV when stretched, so its dE/d ln V is 0.24 eV and its dE/dP is −16.3 meV per GPa.", "The integral of the spin density's size, which is 0.14 μB per atom, changes by −0.03% when squeezed and by +0.03% when stretched, so d ln m/d ln V is 0.03. The net moment doesn't change.", "Its elastic constants didn't settle whether the structure is mechanically stable, and these results are for it with its symmetry kept.", "A slope of under 1 eV in the volume is within the method's error, so even its sign is unsure.", "The remaining notes are on the crystal's structure and ground state.", "The crystal lies 36 meV per atom above another structure of this formula, one built by analogy with a form of BaIrF₆, in space group R-3 too but with its atoms arranged differently.", "Another structure of this formula, one from the Materials Project in space group R-3m, lies 30 meV per atom below the crystal.", "The magnetic order is undecided, since the lowest states are too close to rank with confidence.", "The gap depends on the order: in r²SCAN and on the same k-points, another state, with opposed spins and no net moment, has a gap that is 0.13 eV wider.", "Without a U, the gap in r²SCAN of a compound with moments on an open d shell can be several times too narrow.", "The ground state leaves out spin–orbit coupling, which is strong on Rh, and can change or remove the moments, and with them the order and any gap."]}, "run_times": {"this_property": ["r²SCAN relaxation in a fixed cell, 7 runs (8 atoms, 7×7×7 k-mesh, spin-polarised): from 5 s (3 steps) to 25 s (4 steps) on 16 vCPUs, summing to 86 s.", "r²SCAN single point with band energies, 3 runs (8 atoms, 7×7×7 k-mesh, spin-polarised): from 4 s (bands at 53 k-points) to 11 s (bands at 52 k-points) on 16 vCPUs, summing to 20 s.", "Together these used 28 vCPU-minutes."]}}